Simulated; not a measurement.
{"formula": "Cd3BeTe4", "space_group": "I-42m", "property": "point defect", "of": {"defect": "I on Te's site"}, "method": {"name": "r²SCAN+rVV10 supercell at one k-point, searched from several starting structures in PBEsol, corrected for its size, and set against HSE06's band edges", "program": "VASP 6.6.1, with our DFT code for the band edges and the permittivity, and pydefect 0.10.1 for the correction"}, "notes": ["Charges from +1 to −1 were calculated, in a supercell of 48 atoms whose images lie 11.8 Å apart. There, at one mean-value k-point, away from Γ, VASP relaxed twelve defect structures with PBEsol, and then, with r²SCAN+rVV10, the best at each charge that the defect held. A relaxation stops, often at its first step in the second functional, once it is predicted to gain under 4 meV more in the first or 8 meV in the second, and that gain is counted. One that runs out of steps may have up to 50 meV left. The size correction (after Kumagai and Oba) uses a static permittivity of 10.1 to 10.4 by axis.", "Only the nearest neighbours are listed, so longer bonds may be left out.", "The remaining notes are on the crystal's structure and ground state.", "The gap in r²SCAN+rVV10 is typically 20 to 30% too narrow, by our tests.", "With spin–orbit coupling a gap in r²SCAN+rVV10 is usually too narrow, so it needn't be nearer the real one than the gap without."], "values": {"host_band_gap_eV": 2.07, "stable_charges": [1, -1], "transition_levels": [{"charges": "+1/-1", "above_valence_band_eV": 1.94, "below_conduction_band_eV": 0.12}], "formation_energy_with_fermi_level_at_valence_band_top_eV": {"+1": -0.49, "-1": 3.4}, "formation_energy_with_fermi_level_in_mid_gap_eV": 0.55, "growth_for_these_energies": {"favours_the_defect": "most", "chemical_potentials_from_elements_at_0_K_eV": {"I": -1.06, "Te": -0.92}, "in_equilibrium_with": ["the phases into which the crystal would decompose, in its place", "elemental Be", "I₂ gas at 1000 K and 1 bar", "solid BeTe from the Materials Project"]}}, "structure": {"cell": {"a": 6.305, "c": 12.496}, "sites": [["Cd", "2a", 0, 0, 0], ["Cd", "4d", 0, 0.5, 0.25], ["Be", "2b", 0, 0, 0.5], ["Te", "8i", 0.2248, 0.2248, 0.3857]], "relaxed_in": "r²SCAN+rVV10", "starting_structure": "a calculated one from the Alexandria database"}, "ground_state": {"method": "r²SCAN+rVV10", "program": "our DFT code", "energy_above_hull_meV_per_atom": 15, "magnetic_order": "none"}, "notes_on_the_results": {"notes": ["Aligned by the mean electrostatic potential, HSE06's valence-band top lies 0.23 eV below r²SCAN+rVV10's, and its conduction-band bottom 0.16 eV above r²SCAN+rVV10's, whose gap is 1.67 eV with the supercell's settings. These values leave out spin–orbit coupling, which narrows the ground state's gap by 0.27 eV. Unless it is said below, a deep level stays put while those edges move, so its depth changes by that edge's shift.", "The level (+1/−1) takes more than one electron at once (negative U), and there the charge 0 lies 0.10 eV higher by a hydrogen-like estimate.", "At a charge of +1, it has 1 Be at 2.57 Å and 3 Cd at 3.06 to 3.12 Å, where Te had 1 Be at 2.46 Å and 3 Cd at 2.81 to 2.84 Å. At a charge of −1, it has 1 Be at 2.38 Å and 3 Cd at 2.93 to 3.38 Å, where Te had 1 Be at 2.46 Å and 3 Cd at 2.81 to 2.84 Å, and lies 0.8 Å off the site, and 2 Cd atoms have moved 0.9 to 1.1 Å off their sites.", "These energies put the crystal 15 meV per atom above its competing phases of other formulas, which is within the functional's error, so it is taken as level with them, which narrows the chemical potentials' range or fixes them.", "I₂ is taken as no richer than at 1000 K and 1 bar, and all else is at 0 K. With the Fermi level less than 0.49 eV above the valence-band top its energy is below zero, so it would form until it had pushed the Fermi level back."], "on_the_method": {"known_error": "Twenty donors' levels were 0.15 eV from measured ones on average, but the seven deeper than 0.1 eV were 0.4 off and the worst 1.4; formation energies were 0.5 eV off for Schottky and Frenkel pairs, nearly all in halides, and a like calculation of neutral oxygen vacancies was 0.8 eV off."}}, "run_times": {"this_property": ["Our DFT code, r²SCAN single point, 2 runs (8 atoms): 8 s (36 k-points) and 11 s (147 k-points) on 4 vCPUs (AMD EPYC).", "Our DFT code, r²SCAN single point with band energies, 2 runs (8 atoms, 36 k-points): 7 s (bands at 3 k-points) and 16 s (bands at 39 k-points) on 4 vCPUs (AMD EPYC).", "Our DFT code, HSE06 single point with band energies (8 atoms, 75 k-points, bands at 2 k-points): 69 s on 16 vCPUs (AMD EPYC).", "Our DFT code, r²SCAN single point with band energies (8 atoms, 75 k-points, bands at 4 k-points): 9 s on 4 vCPUs (AMD EPYC).", "Our DFT code, r²SCAN DFPT Γ-point phonons, permittivity and Born charges with their ground state (8 atoms, 75 k-points, 6×6×6 k-mesh for the density and further k-points of its own for the field's response): 51 s on 16 vCPUs (AMD EPYC).", "pydefect, finite-size charge corrections, 15 runs: 2 to 3 s each on 4 vCPUs (AMD EPYC), summing to 33 s.", "Its runs, timed or not, include those on the perfect crystal, and any on an element, but not those behind its hull of competing phases."]}}